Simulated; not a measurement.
{"formula": "Y4AsPS2", "space_group": "P2/m", "property": "optical response and colour of a metal", "method": {"name": "r²SCAN", "program": "dft", "known_error": "In our tests on 21 metals, its reflectance near 633 nm missed the measured one by 4 percentage points in the median, but by 19 to 28 in copper, TiN and AuAl₂, and in an earlier test by 38 in VN."}, "notes": ["The spectrum is that of independent particles, without local fields or spin–orbit coupling. The free electrons' damping isn't calculated, but taken as 0.1 eV. The transitions between bands are smeared by 0.1 eV, and their lifetimes, which would smooth peaks and dips, are left out.", "A reflectance is a flat surface's at normal incidence, and the colour is that of its mirror reflection in daylight. They and ε are means over polarisations. The film is free-standing and has that mean ε, and the sunlight is AM1.5G. The sphere is far smaller than the wavelength, and a value for a range is a mean over photon energy. The dip is the lowest clear local minimum from 390 to 750 nm, and its place is only rough.", "The lowest plasmon is taken as the first energy at which ε₁ rises through zero with an ε₂ under 2, or under 5 if that zero is sharp. The strongest peak of energy loss can lie far higher."], "structure": {"cell": {"a": 6.894, "b": 3.996, "c": 6.933, "beta": 109.5}, "sites": [["Y", "2m", 0.2439, 0, 0.7432], ["Y", "2n", 0.2473, 0.5, 0.254], ["As", "1a", 0, 0, 0], ["P", "1f", 0, 0.5, 0.5], ["S", "1e", 0.5, 0.5, 0], ["S", "1g", 0.5, 0, 0.5]], "relaxed_in": "r²SCAN", "starting_structure": "a calculated one from the Alexandria database"}, "values": {"unscreened_plasma_energy_of_free_electrons_eV": 4.88, "least_unscreened_plasma_energy_over_polarisations_eV": 4.82, "polarisation_of_plasmon_and_onset": "none, as they are those of the mean ε", "lowest_plasmon_eV": 1.8, "interband_onset_eV": null, "width_of_clear_window_above_plasmon_eV": 0.32, "reflectance_percent": {"450 nm": 24, "550 nm": 16, "633 nm": 4, "650 nm": 3}, "permittivity_at_633_nm": {"ε1": 1.9, "ε2": 0.76}, "dip_in_reflectance": {"wavelength_nm": 650, "reflectance_percent": 3}, "interband_ε2": {"0.5 eV": 4.3, "0.75 eV": 2.7, "1 eV": 1.5, "1.25 eV": 0.82, "1.5 eV": 0.51, "2 eV": 0.49, "3 eV": 5.4, "5 eV": 7.3}, "colour_CIELAB": {"L*": 45, "a*": -10, "b*": -18, "C*": 21}, "sunlight_absorbed_by_an_opaque_piece_percent": 48, "daylight_through_a_10_nm_film_percent": 80, "width_of_hyperbolic_range_eV": 0.0, "absorption_of_a_small_sphere_in_water_um2_per_um3": {"400 to 700 nm": 8.6, "700 to 1350 nm": 31}, "mean_interband_ε2_from_800_to_2500_nm": 1.8}, "ground_state": {"method": "r²SCAN", "program": "dft", "energy_above_hull_meV_per_atom": 7, "magnetic_order": "none"}, "notes_on_the_results": {"notes": ["The free electrons' plasma energy is 4.88 eV (4.9 at 32° from a, 4.9 at 12° from c and 4.8 along b). With the transitions between bands, the lowest plasmon lies at 1.80 eV, where the mean ε₁ rises through zero and ε₂, with the free electrons' part, is 0.82.", "Up to 8 eV, the mean ε₂ of the transitions between bands has a local peak of 7.7 at 6.6 eV. It is already over 1 at 0.3 eV, the lowest energy that is looked at, so no onset is given. But it falls under 1 higher up. Counting only energies below 5 eV, it stays there longest from 1.17 eV, and that stretch ends at 2.12 eV. It stays under 1 from the plasmon up to 2.12 eV, which is a clear window of 0.32 eV.", "Between 0.5 and 5 eV, a small sphere of it in water absorbs with its most prominent peak at 1.55 eV, where its cross-section for each volume is 151 μm² per μm³ and ε is −3.5 + 0.92i for the polarisation that absorbs most. The sphere's plasmon needs ε₁ near −3.5 and a small ε₂.", "From 6.78 eV to 7.56 eV, ε₁ is negative for one polarisation and positive for another. But to count as hyperbolic it has to be larger in size than ε₂ in both, and no such range is 0.05 eV wide. Within that stretch it comes nearest at 7.33 eV, where ε is −1.0 + 7.0i along c and 1.1 + 7.3i perpendicular to the bc plane."]}, "run_times": {"this_property": ["r²SCAN single point with independent-particle optics (8 atoms, 336 k-points, 168-point k-mesh for the optics, 110 bands, k·p interpolation between the k-points): 87 s on 4 vCPUs (AMD EPYC)."]}}